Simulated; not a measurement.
{"formula": "CrVO4", "space_group": "C2/m", "property": "relaxed structure and formation energy", "method": {"name": "r²SCAN+U (U = 1 eV on Cr and 1 eV on V)", "program": "dft", "known_error": "On oxides and halides with a U in our tests, it missed measured formation enthalpies by 0.03 eV per atom and volumes by 1% on average. Its competing phases and elements may have used any of our builds. Put on one zero, their energies agreed within 0.13 meV per atom in nine of ten, but about one magnetic run in fifty ended in another state."}, "notes": ["A learned potential took the relaxation's first steps, and DFT finished it. No distortion of lower symmetry was looked for, except any that an order of spins or orbitals brings, so the crystal may be unstable against one.", "The hull is built from a list of measured and predicted phases of these elements, in the same method. Most of those were relaxed by a learned potential and then loosely by DFT, which in a few left the potential's cell as it was.", "The energies of the metals with a U, and of O₂, F₂ and Cl₂, each have a shift that is fitted to measured formation enthalpies.", "A label such as O1 counts that element's sites, in the structure's order.", "A crystal with this formula and space group has been made, but this one began from another, predicted structure, and needn't have the same arrangement of atoms.", "The formation energy is relative to Cr's fitted energy, V's fitted energy and O₂'s fitted energy.", "In our tests on oxides, the gap in r²SCAN with a U missed measured ones by 0.5 eV on average, and was about as often too wide as too narrow.", "r²SCAN+U can choose the wrong magnetic order, or give one to a crystal that really has none."], "structure": {"cell": {"a": 11.87, "b": 3.737, "c": 6.426, "beta": 107.59}, "sites": [["Cr", "4i", 0.2058, 0, 0.313], ["V", "4i", 0.1014, 0, 0.7297], ["O", "4i", 0.0488, 0, 0.3473], ["O", "4i", 0.1442, 0, 0.9982], ["O", "4i", 0.2568, 0, 0.643], ["O", "4i", 0.3705, 0, 0.3085]], "relaxed_in": "r²SCAN+U (U = 1 eV on Cr and 1 eV on V)", "before_relaxation": {"source": "a calculated one from the Open Quantum Materials Database", "space_group": "C2/m", "cell": {"a": 11.966, "b": 3.774, "c": 6.399, "beta": 107.53}, "sites": [["Cr", "4i", 0.2058, 0, 0.3107], ["V", "4i", 0.1006, 0, 0.7206], ["O", "4i", 0.0516, 0, 0.3561], ["O", "4i", 0.1407, 0, 0.9949], ["O", "4i", 0.2577, 0, 0.6466], ["O", "4i", 0.3724, 0, 0.3102]]}}, "values": {"formation_energy_eV_per_atom": -2.335, "energy_above_hull_meV_per_atom": 31, "band_gap_eV": 1.23, "gap_is_direct": false, "least_direct_gap_eV": 1.44, "density_g_per_cm3": 4.08, "volume_Å3_per_atom": 11.32, "magnetic_order": "ferromagnetic", "kind_of_order_is_decided_in_this_method": true, "net_moment_μB_per_formula_unit": 3.0, "dimensions_of_bonding": 3, "is_polar": false, "nearest_neighbours_Å": {"V–O": 1.64, "Cr–O": 1.92}, "neighbours": {"Cr": "6 O at 1.92 to 2.02 Å [CrO₆ octahedron, angles 79 to 100°]", "V": "6 O (2 at 1.64 to 1.70, 3 at 1.93 to 2.08 and 1 at 2.35 Å, the nearest two 106° apart) [VO₆ octahedron, uneven bonds, angles 72 to 106°]", "O1": "2 V at 1.70 and 2.35 Å and 1 Cr at 1.94 Å", "O2": "1 V at 1.64 Å and 1 Cr at 1.93 Å (V–O–Cr 176°)", "O3": "3 Cr (2 at 1.92 and 1 at 2.02 Å) and 1 V at 2.08 Å", "O4": "2 V at 1.93 Å and 1 Cr at 1.96 Å"}, "shortest_distances_of_other_pairs_Å": {"Cr–Cr": 2.97, "Cr–V": 3.03, "V–V": 3.2}, "lowest_mixture_of_other_formulas": [{"formula": "Cr2V4O13", "space_group": "P2_1/c", "share_of_atoms": 0.792, "formation_energy_eV_per_atom": -2.358, "structure_is_from": "the Materials Project"}, {"formula": "Cr2O3", "space_group": "R-3c", "share_of_atoms": 0.208, "formation_energy_eV_per_atom": -2.375, "structure_is_from": "the Materials Project"}], "energy_above_that_mixture_meV_per_atom": 26}, "measured": ["Measured on CrVO4 (orthorhombic CrVO4-type (phase III), Cmcm): band gap 2.62 eV (powder, 300 K, optical absorption).", "Measured on VCrO4 (Cmcm): volume 11.38 Å³/atom (diffraction)."], "notes_on_the_results": {"notes": ["Through its 6 O, Cr shares edges with 2 Cr and 3 V, and corners with 2 Cr (Cr–O–Cr 153°) and 2 V. Through its 6 O, V shares edges with 3 Cr and 1 V, and corners with 2 Cr and 2 V (V–O–V 152°).", "The crystal lies 31 meV per atom above another structure of this formula, a measured one (COD 1537316) in space group Cmcm. That structure has a formation energy of −2.367 eV per atom and 11.5 Å³ per atom, and is listed with 12 atoms in its primitive cell. On its own mesh of k-points, that structure's gap is 2.5 eV in r²SCAN+U (a full calculation may find another magnetic order, and a gap that differs by about 1 eV).", "Occupations of the d shells' natural orbitals, out of 1 for each spin, with U = 1 eV on Cr and 1 eV on V: Cr, majority 0.96 × 2, 0.94, 0.33, 0.31 and minority 0.25, 0.23, 0.10 × 2, 0.09; V, majority 0.37, 0.36, 0.35, 0.34, 0.32 and minority 0.34, 0.33, 0.28, 0.26, 0.22.", "The band gap is indirect, from the zone-boundary point k = (0, 0, 0.5) to a point near k = (0.9, 0.31, 0.05). Both edges of the gap belong to the majority spin. The least direct gap within one spin lies at a point near k = (0.53, 0.36, 0.19). Here k is in the reciprocal axes of the conventional cell."]}, "run_times": {"relaxation_and_ground_state": ["The learned potential PET-OMat, first guess at the structure, which DFT may not use (12 atoms): 9 s on 4 vCPUs (AMD EPYC).", "r²SCAN+U single point, 13 runs: from 8 s (12 atoms, 72 k-points, spin-polarised, light settings) to 17 s (24 atoms, 36 k-points, spin-polarised, light settings) on 4 vCPUs (AMD EPYC), summing to 2.4 min.", "r²SCAN+U single point, 6 runs (spin-polarised): from 6 s (24 atoms, 36 k-points, light settings) to 15 s (24 atoms, 144 k-points) on 16 vCPUs (AMD EPYC), summing to 54 s.", "r²SCAN+U relaxation (12 atoms, 72 k-points, spin-polarised, 7 steps): 10 s on 16 vCPUs (AMD EPYC).", "r²SCAN+U single point with band energies, 3 runs (12 atoms, 288 k-points, spin-polarised): from 9 s (bands at 15 k-points) to 17 s (bands at 142 k-points) on 16 vCPUs (AMD EPYC), summing to 37 s.", "Together these used 37 vCPU-minutes."]}}